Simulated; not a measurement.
{"formula": "CdGa2S4", "space_group": "I-4", "property": "an insulator's quasiparticle gap, as photoemission measures it", "method": {"name": "a repeat of G₀W₀, starting from the crystal as relaxed in r²SCAN", "program": "VASP 6.6.1", "settings": {"start": "r²SCAN"}, "as_run": ["G₀W₀ was repeated only on a coarser k-mesh and with the smaller bases, with no estimate of the repeat's own error. The corrections for finer meshes and for the largest basis are our DFT code's in both results, and are unchecked."], "by_quantity": ["band gap, least direct gap: G₀W₀ from r²SCAN"], "the_first_calculation_in_general": "One step of many-body perturbation theory corrects a starting functional's band edges for screened exchange and correlation. Excitons, phonons and spin–orbit coupling, which usually lower absorption edges, are left out. Started from r²SCAN it averaged 0.1 eV above 24 simple solids' measured gaps, and started from HSE06 0.3, scattering by 0.2. From r²SCAN, shallow filled d levels left gaps too narrow, by 1.4 eV in CuCl and 0.5 in ZnO, probably partly because our basis is incomplete. Our DFT code calculates the quasiparticle levels. Our own scripts extrapolate them in plane waves and k-points, interpolate the corrections onto the crystal's denser bands, and for heavy atoms may estimate spin–orbit coupling from its effect in r²SCAN."}, "notes": ["VASP repeated G₀W₀ from r²SCAN on the ground state's structure, with its own PAW files, on 16 k-points. VASP also repeated the runs that extrapolate the basis, up to a cutoff of 165 eV in the screening, on a coarse mesh. The corrections for finer meshes and higher cutoffs are our DFT code's."], "caution": "Some of these results are doubtful; see the notes after them.", "structure": {"cell": {"a": 5.6, "c": 10.198}, "sites": [["Cd", "2a", 0, 0, 0], ["Ga", "2b", 0, 0, 0.5], ["Ga", "2c", 0, 0.5, 0.25], ["S", "8g", 0.2332, 0.2271, 0.6354]], "relaxed_in": "r²SCAN", "starting_structure": "a measured one from the Crystallography Open Database"}, "values": {"band_gap_by_G₀W₀_from_r²SCAN_in_eV": 3.74, "least_direct_gap_by_G₀W₀_from_r²SCAN_in_eV": 3.74, "excess_of_the_least_direct_gap_over_the_band_gap_by_G₀W₀_from_r²SCAN_in_eV": 0}, "notes_on_the_results": {"notes": ["Band gap by G₀W₀: 3.74 eV with VASP's runs in place of those of our DFT code, against 3.71 from our DFT code alone.", "G₀W₀ was repeated only on a coarser k-mesh and with the smaller bases, with no estimate of the repeat's own error. The corrections for finer meshes and for the largest basis are our DFT code's in both results, and are unchecked."]}, "run_times": {"this_calculation": ["VASP, G₀W₀@r²SCAN quasiparticle energies with their ground state, 4 runs (7 atoms): from 2.0 min (4 k-points, 400 bands, 100 eV screening cutoff) to 6.6 min (16 k-points, 400 bands, 100 eV screening cutoff) on 16 vCPUs (Intel Xeon), summing to 14 min."]}}